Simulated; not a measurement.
{"formula": "YZrIr2Ga4", "space_group": "Amm2", "property": "Bader charges", "method": {"name": "r²SCAN, with Bader's analysis of the density", "program": "our DFT code", "known_error": "In our tests on over 100 crystals, our DFT code's and VASP's mean charges of an element differed by 0.01 e in the median, and by about 0.3 e at most, in perchlorates, where our DFT code's match a calculation with all the electrons."}, "notes": ["Sites are numbered by element in the order of the structure's list, and are given only where an element's atoms differ by 0.05 e or more.", "A Bader charge is not an oxidation state: in a salt it's usually smaller, and in an alloy it also counts how the atoms share the space.", "Our own script averages the atoms' charges, and gives any maximum of the density on a bond between two like atoms of a non-metal or metalloid to those atoms.", "Electrons between the atoms, as in an electride, count as an atom's unless the density has a maximum there.", "The values leave out spin–orbit coupling."], "values": {"mean_charges_e": {"Y": 1.72, "Zr": 1.65, "Ir": -1.7, "Ga": 0.01}, "charges_of_unlike_sites_e": {"Ir1": -1.66, "Ir2": -1.74, "Ga1": -0.02, "Ga2": 0.04}, "mean_basin_volumes_Å3": {"Y": 14.3, "Zr": 14.9, "Ir": 23.6, "Ga": 15.6}}, "structure": {"cell": {"a": 6.552, "b": 4.273, "c": 9.914}, "sites": [["Y", "2a", 0, 0, 0], ["Zr", "2b", 0.5, 0, 0.1692], ["Ir", "2a", 0, 0, 0.2877], ["Ir", "2b", 0.5, 0, 0.8829], ["Ga", "4c", 0.2032, 0, 0.7155], ["Ga", "4c", 0.3059, 0, 0.4511]], "relaxed_in": "r²SCAN", "starting_structure": "a calculated one from the Open Quantum Materials Database"}, "ground_state": {"method": "r²SCAN", "program": "our DFT code", "energy_above_hull_meV_per_atom": 51, "magnetic_order": "none"}, "run_times": {"this_property": ["Our DFT code, r²SCAN single point with Bader charges (8 atoms, 600 k-points): 47 s on 4 vCPUs (AMD EPYC)."]}}